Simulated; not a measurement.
{"formula": "InTe", "space_group": "Fm-3m", "property": "plasma frequency and Fermi velocity", "method": {"name": "r²SCAN+rVV10", "program": "The DFT code and BoltzTraP2 26.3.1", "known_error": "In our tests on 28 metals, its plasma frequencies missed the measured ones by 13% in the median and were mostly too high, most of all in the magnets Fe and FeSn, at 1.7 and 2.6 times the measured."}, "notes": ["BoltzTraP2 interpolated the bands from 120 irreducible k-points. The sums over the Fermi surface are at 300 K, without spin–orbit coupling. The plasma frequency is Drude's, unscreened. All electrons are taken to have one mean free path λ, which isn't calculated. Correlations that make electrons heavier are left out.", "The remaining notes are on the crystal's structure and ground state.", "The measured crystal that matches it was made under high pressure, and may be only metastable at normal pressure.", "A real form can lie above another if it is made at high pressure or temperature. DFT can also misrank two forms, as r²SCAN puts rutile above anatase, and hcp Co above bcc."], "caution": "The crystal's structure or ground state is in some doubt; see the notes after the results.", "values": {"plasma_frequency_eV": 6.77, "rms_fermi_velocity_1e5_m_per_s": 11.1, "resistivity_times_mean_free_path_1e-16_ohm_m2": 12.0}, "structure": {"cell": {"a": 6.19}, "sites": [["In", "4a", 0, 0, 0], ["Te", "4b", 0.5, 0.5, 0.5]], "relaxed_in": "r²SCAN+rVV10", "starting_structure": "a measured one from the Crystallography Open Database"}, "ground_state": {"method": "r²SCAN+rVV10", "program": "dft", "energy_above_hull_meV_per_atom": 48, "magnetic_order": "none"}, "notes_on_the_results": {"notes": ["The remaining notes are on the crystal's structure and ground state.", "The crystal lies 48 meV per atom above another structure of this formula, one built by analogy with a form of InSe, in space group R3m."]}, "run_times": {"this_property": ["r²SCAN+rVV10 single point with band energies, 3 runs (2 atoms, 9×9×9 k-mesh): from 5 s (bands at 56 k-points) to 8 s (bands at 320 k-points) on 4 vCPUs (Intel Xeon), summing to 19 s.", "BoltzTraP2, band interpolation and Boltzmann transport, 2 runs (2 atoms, 1 band): 5 s (56 irreducible k-points) and 5 s (120 irreducible k-points) on 4 vCPUs (AMD EPYC).", "Together these used 1.9 vCPU-minutes."]}}